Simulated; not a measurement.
{"formula": "Ir3Ga7", "space_group": "Im-3m", "property": "Mössbauer parameters", "of": {"nucleus": "193Ir"}, "method": {"name": "r²SCAN", "program": "dft", "known_error": "These runs use's own PAW data, which differ from the ground state's."}, "notes": ["Spin–orbit coupling is left out, which can move the gradients at and beside Ir. In our tests it moved some heavy elements' by next to nothing, and Bi's in Bi₂Se₃ by over half."], "values": {"sites": {"Ir": {"isomer_shift_mm_per_s": 0.17, "quadrupole_splitting_mm_per_s": -2.92, "Vzz_1e21_V_per_m2": -19.0, "asymmetry": 0, "Vzz_axis": "along ⟨100⟩ (towards a neighbouring Ir)"}}}, "structure": {"cell": {"a": 8.768}, "sites": [["Ir", "12e", 0.3423, 0, 0], ["Ga", "12d", 0.25, 0, 0.5], ["Ga", "16f", 0.1552, 0.1552, 0.1552]], "relaxed_in": "r²SCAN", "starting_structure": "a calculated one from the Alexandria database"}, "ground_state": {"method": "r²SCAN", "program": "dft", "energy_above_hull_meV_per_atom": 88, "magnetic_order": "none"}, "notes_on_the_results": {"notes": ["The parameters are for atoms at rest. Velocities are for the γ ray of 73 keV. The splitting has the sign of eQVzz, for the ground level's tabulated quadrupole moment Q of +751 mb (Stone, IAEA, INDC(NDS)-0833, 2021).", "By Löwdin's projections in the DFT code, Ir's d orbitals hold 8.13 electrons, and dxy + dx²−y² − (dxz + dyz)/2 − dz² is +0.05, with z along the axis of Vzz. These counts move charge from anions to cations, so they compare only between sites with like neighbours, and to about 0.03 electron. A positive imbalance makes Vzz more positive, but uneven p orbitals, which aren't counted, often outweigh it.", "The isomer shift is against Ir metal, from the density at the nucleus by a straight line that is fitted to the measured shifts of 7 sites. So few sites make the known error itself unsure, and five of them are complex ions, which we calculated in salts of our own choice."]}, "run_times": {"this_property": ["r²SCAN single point with electric field gradients (20 atoms, 9×9×9 k-mesh): 42 s on 4 vCPUs (Intel Xeon).", "r²SCAN single point with electric field gradients on a coarser k-mesh as a check (20 atoms, 7×7×7 k-mesh): 28 s on 4 vCPUs (Intel Xeon).", "r²SCAN single point (20 atoms, 7×7×7 k-mesh): 49 s on 4 vCPUs (Intel Xeon).", "Together these used 7.9 vCPU-minutes."]}}